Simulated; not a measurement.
{"title": "Diffusion of Cd through OsAl, by Al vacancies", "series": ["Cd in intermetallic compounds, on a host atom's site", "Guests in OsAl, on the Al site"], "method": "Plane-wave PAW DFT in our DFT code, in a neutral periodic cell of the ideal crystal, of fixed size, at 0 K, with no zero-point energy or spin–orbit coupling. The learned potentials PET-MAD-S 1.6 and PET-OMat-S 1.0 proposed starting structures, and give none of the values. r²SCAN relaxed them with quicker settings: a 2×2×2 k-mesh, a smearing of 0.2 eV, coarser grids, larger cores for a host's late metals, and plane waves that fade out around 390 eV. r²SCAN's energies are single points at those structures, on a 5×5×5 mesh (interpolated from a coarser one) with that cutoff at 570 eV and a search for lower electronic and magnetic states, and are extrapolated from a smearing of 0.1 eV to none. PBEsol, RPBE and optB86b-vdW gave single points on the coarse mesh, with spin only where r²SCAN has moments and with those structures stretched to each one's own lattice, and take r²SCAN's correction for the mesh.", "search": "As the barrier was high, each potential led a search of its own. In the one that is kept, the potential found 14 forms and tried 75 paths between them. Over both, r²SCAN made 41 relaxations, screened the saddles that could matter by single points, and made 20 climbing-image elastic bands, from bent starts. No saddle's vibrations were calculated. The search allows one vacancy, within 5.4 Å of the guest, and at most one host atom on a wrong site, so it leaves out clusters of vacancies. This is diffusion through the perfect lattice, while in a real film grain boundaries are often much faster.", "definitions": "The migration barrier is the highest saddle of the lowest path found on which the guest can travel without end, over the defect's lowest form. The pair has to travel as a whole, so the vacancy must also get round the guest, or leave it and come back. A binding energy is positive where the two attract. The activation energies are the highest saddle over the lone guest on its site, with and without the cost of making the vacancy, and hold at low temperature while few guests are paired. But where a vacancy costs less than the binding energy, most guests on these sites are paired in equilibrium, so the one with equilibrium vacancies counts from the pair, and equals the migration barrier. Clusters aren't allowed for. A guest that prefers another sort of site has to pay that difference too. A removed host atom goes to a reservoir at either of two limits. Each is where the host meets that pure element (hexagonal close-packed Os; face-centred cubic Al) or, if that comes first, where the other element's vacancies cost nothing. Each method has its own limits, which are named as in r²SCAN. These are outer bounds, which ignore antisites, the host's other compounds and any that the guest would form. A relaxation volume is by how much the defect would swell a free crystal, and directions are on the conventional cell's three axes.", "known_errors": "Against measurements, the main method's activation energies with equilibrium vacancies, taken at a pure element's chemical potential or midway between the two and not at these records' narrower limits, were 51% off on average (2.25 eV, and at worst 101% too high, for Mo in MoSi₂) for 10 cases in TiC, ZrC, NbC, NiAl, MoSi₂, TiSi₂, CoSi₂ and TiN, and 9 were too high. That misses our mark for the values. The other functionals erred alike. The cell's size and the search's limits explain a part. The rest, which wasn't tested, is probably that real samples are off stoichiometry, and diffuse by clusters of defects or along boundaries. So diffusion in a real film may be many decades faster. The barrier wasn't checked apart from the other terms. In tests, a final mesh 1.6 times as dense moved 9 barriers by 0.01 eV on average (0.4% of their size, and 0.03 eV at most), and 21 vacancies' formation energies by 0.03 eV on average (1.4% of their size, and 0.13 eV at most). Cells of twice the size moved 14 barriers by 0.09 eV on average (3.0% of their size, and 0.39 eV at most), and 12 vacancies' formation energies by 0.07 eV on average (2.3% of their size, and 0.29 eV at most). VASP in our DFT code's place moved 7 barriers by 0.01 eV on average (0.3% of their size, and 0.02 eV at most), and 4 vacancies' formation energies by 0.01 eV on average (0.3% of their size, and 0.02 eV at most). The search can miss a lower path or form. Of 53 routes that a test searched again, twice as hard and with other potentials, 4 ended with a saddle or a resting form over 0.1 eV lower, and 2 with one that much higher, by up to 23% of the barrier. Binding energies are less sure in proportion. The denser mesh moved 7 of them by 0.03 eV on average (9% of their size, and 0.06 eV at most), and the larger cells moved 10 by 0.04 eV (10%, and 0.14 eV at most).", "doubts": ["Some of these results are doubtful; see the notes after them."], "host": {"name": "OsAl", "structure": "CsCl type", "space_group": "Pm-3m (221)", "r²SCAN lattice constants, Å": [2.998, 2.998, 2.998], "r²SCAN bulk modulus, GPa": 253, "supercell": "108 sites, at least 12.72 Å from their images", "formation energy, eV per atom": {"r²SCAN": -0.44, "PBEsol": -0.35, "RPBE": -0.36, "optB86b-vdW": -0.37}, "r²SCAN mean Bader charges, e": {"Os": -2.29, "Al": 2.29}, "r²SCAN chemical potentials, in eV from the pure elements'": {"Os-rich": {"Os": 0.0, "Al": -0.89}, "Al-rich": {"Os": -0.89, "Al": 0.0}}}, "values": {"migration barrier, eV": {"r²SCAN": 4.14, "PBEsol": 4.03, "RPBE": 3.75, "optB86b-vdW": 3.83}, "vacancy's formation energy, eV": {"against pure Al": {"r²SCAN": 3.09, "PBEsol": 3.01, "RPBE": 2.78, "optB86b-vdW": 2.98}, "Os-rich": {"r²SCAN": 2.2, "PBEsol": 2.31, "RPBE": 2.06, "optB86b-vdW": 2.25}, "Al-rich": {"r²SCAN": 3.09, "PBEsol": 3.01, "RPBE": 2.78, "optB86b-vdW": 2.98}}, "activation energy with equilibrium vacancies, eV": {"Os-rich": {"r²SCAN": 5.57, "PBEsol": 5.61, "RPBE": 5.06, "optB86b-vdW": 5.37}, "Al-rich": {"r²SCAN": 6.45, "PBEsol": 6.32, "RPBE": 5.79, "optB86b-vdW": 6.11}}, "the lone vacancy": "It rebuilds itself, which gains 1.41 eV in r²SCAN with the quicker settings. Empty or shared site: Os. An atom of Os stands on a site of Al.", "binding energy of the lowest pair, eV": {"r²SCAN": 0.78, "PBEsol": 0.72, "RPBE": 0.74, "optB86b-vdW": 0.71}, "activation energy at a fixed concentration of vacancies, eV": {"r²SCAN": 3.37, "PBEsol": 3.31, "RPBE": 3.01, "optB86b-vdW": 3.12}, "the path's highest hop that moves the guest": {"in which": "the guest moves 2.8 Å", "its top over the lowest pair, eV": {"r²SCAN": 4.08, "PBEsol": 3.96, "RPBE": 3.57, "optB86b-vdW": 3.68}}, "directions": "That barrier is for travel in all three dimensions.", "agreement": "r²SCAN, PBEsol, RPBE and optB86b-vdW put the migration barrier from 3.75 to 4.14 eV, a spread of 9% of r²SCAN's value."}, "rates": {"about": "Each is log₁₀ of a rate in s⁻¹, as ν exp(−E/kT) with that functional's energy. ν is 7.8 THz, the frequency in a sine-shaped well of the limiting hop's r²SCAN height, length and mass. That leaves out the entropy and the number of equivalent hops, which can add two or more decades, and an error of 0.1 eV is 0.75 decades at 400 °C.", "one pair's passages over the highest saddle": {"100 °C": {"r²SCAN": -43.1, "PBEsol": -41.5, "RPBE": -37.7, "optB86b-vdW": -38.9}, "400 °C": {"r²SCAN": -18.1, "PBEsol": -17.3, "RPBE": -15.2, "optB86b-vdW": -15.8}, "800 °C": {"r²SCAN": -6.6, "PBEsol": -6.0, "RPBE": -4.7, "optB86b-vdW": -5.1}}}, "the lowest form, in r²SCAN": {"form": "The guest is on a site of Al, 0.28 Å from its centre. Empty or shared site: Os (2.3 Å from the guest). An atom of Os (4.6 Å from the guest) stands on a site of Al.", "guest's nearest atoms' distances, Å": {"Os": [2.64, 2.64, 2.64, 2.71, 2.71, 2.71, 2.86], "Al": [2.86, 2.86, 2.86, 3.17, 3.18, 3.18]}, "guest's Bader charge, e": 0.23, "guest's Bader volume, Å³": 15.0, "guest's moment, μB": 0.0, "relaxation volume, Å³": 4.3, "atoms around the guest (x y z from it, Å)": "Os -1.78 -1.38 1.38; Os 1.38 1.78 1.38; Os 1.38 -1.38 -1.78; Os -1.67 -1.35 -1.66; Os -1.67 1.67 1.34; Os 1.35 1.67 -1.66; Al -0.19 0.19 2.84; Os -1.65 1.65 -1.64; Al 2.85 0.19 -0.18; Al -0.19 -2.85 -0.18; Al -0.18 0.18 -3.16; Al -3.17 0.17 -0.17; Al -0.17 3.17 -0.17"}, "the highest saddle, in r²SCAN": {"on a hop in which": "an atom of Al moves 3.17 Å", "that atom's nearest atoms' distances, Å": {"Os": [2.29, 2.35, 2.36], "Cd": [2.44]}, "guest's nearest atoms' distances, Å": {"Al": [2.44, 2.62, 2.66, 2.67, 2.7, 2.75], "Os": [2.76, 2.85, 2.92, 2.93, 2.99]}, "guest's Bader charge, e": -0.47, "guest's Bader volume, Å³": 17.7, "guest's moment, μB": 0.01, "relaxation volume, Å³": 9.6, "atoms around the guest (x y z from it, Å)": "Al -1.67 1.78 0.04; Al 1.54 -1.42 -1.58; Al -1.61 -1.47 -1.52; Al 1.52 -1.44 1.65; Al -1.60 -1.48 1.60; Al 1.56 1.68 -1.51; Os 1.36 1.76 1.63; Os -0.03 -2.85 0.04; Os 2.91 0.16 0.07; Os -0.11 0.20 -2.92; Os -0.09 0.18 2.98; Os -3.18 -0.02 0.05; Os 0.12 3.32 0.00"}, "path": {"about": "Energies here are r²SCAN's with the quicker settings, over form A, which is the lowest with the final ones. These hops can be repeated without end, and each round advances the guest by 2.12 Å along [1 0 1] on average.", "forms": {"A": {"energy, eV": 0.0, "form": "The guest is on a site of Al, 0.28 Å from its centre. Empty or shared site: Os (2.3 Å from the guest). An atom of Os (4.6 Å from the guest) stands on a site of Al."}, "B": {"energy, eV": 0.04, "form": "The guest is on a site of Al, 0.26 Å from its centre. Empty or shared site: Os (2.3 Å from the guest). An atom of Os (3.8 Å from the guest) stands on a site of Al."}, "C": {"energy, eV": 0.98, "form": "The guest is on a site of Os, 0.41 Å from its centre. Empty or shared site: Al (2.2 Å from the guest). An atom of Os (2.7 Å from the guest) stands on a site of Al."}, "D": {"energy, eV": 0.78, "form": "The guest is on a site of Os, 0.17 Å from its centre. Empty or shared site: Al (2.4 Å from the guest). An atom of Os (2.7 Å from the guest) stands on a site of Al."}, "E": {"energy, eV": 0.23, "form": "The guest is on a site of Al, 0.25 Å from its centre. Empty or shared site: Os (2.3 Å from the guest). An atom of Os (2.8 Å from the guest) stands on a site of Al."}, "F": {"energy, eV": 2.07, "form": "The guest is on a site of Al, 0.11 Å from its centre. Empty site: Al (2.9 Å from the guest)."}, "G": {"energy, eV": 2.14, "form": "The guest is on a site of Al, 0.1 Å from its centre. Empty site: Al (2.9 Å from the guest)."}}, "hops": [{"from": "B", "to": "C", "in which": "the guest moves 1.94 Å", "top, eV": 1.03}, {"from": "C", "to": "D", "in which": "an atom of Al moves 3.17 Å", "top, eV": 4.19}, {"from": "D", "to": "E", "in which": "the guest moves 2.19 Å", "top, eV": 1.24}, {"from": "E", "to": "F", "in which": "an atom of Os moves 2.25 Å", "top, eV": 2.85}, {"from": "G", "to": "G", "in which": "the guest moves 2.8 Å", "top, eV": 4.12}, {"from": "F", "to": "E", "in which": "an atom of Os moves 2.25 Å", "top, eV": 2.85}, {"from": "E", "to": "D", "in which": "the guest moves 2.19 Å", "top, eV": 1.24}, {"from": "D", "to": "C", "in which": "an atom of Al moves 3.17 Å", "top, eV": 4.19}, {"from": "C", "to": "B", "in which": "the guest moves 1.94 Å", "top, eV": 1.03}]}, "notes_on_the_results": {"doubts": ["A host atom's hop limits the path, and atoms can take wrong sites well under its top. Cycles with two host atoms on wrong sites weren't tried, so the barrier is an upper bound."]}, "run_times": ["r²SCAN relaxation of the perfect supercell, in our DFT code (108 atoms): 31 s on 16 vCPUs (AMD EPYC).", "r²SCAN single points at the full cutoff, on the fine mesh with a search for lower electronic states, and on the coarse mesh, in our DFT code, 7 runs (107 to 108 atoms): 37 to 50 s each on one H100.", "single points in PBEsol, RPBE, optB86b-vdW, in our DFT code, 4 runs (107 to 108 atoms): 12 to 43 s each on one H100.", "relaxations of a reference crystal or molecule in each functional, in our DFT code, 8 runs (1 to 2 atoms): 6 to 29 s each on 8 vCPUs (AMD EPYC, AMD EPYC 9755).", "a search for forms and paths with the learned potential PET-MAD-S 1.6, which only proposes structures (107 atoms): 651 s on 8 vCPUs (Intel Xeon).", "a stretch of the search for the lowest path, which is many r²SCAN relaxations and elastic bands, in our DFT code, 2 runs (107 atoms): 156 to 194 s each on one H100.", "a search for forms and paths with the learned potential PET-OMat-S 1.0, which only proposes structures (107 atoms): 717 s on 8 vCPUs (Intel Xeon).", "a search for single sites' forms with the learned potential PET-MAD-S 1.6, which only proposes structures, 2 runs (107 to 108 atoms): 162 to 164 s each on 4 vCPUs (AMD EPYC, Intel Xeon).", "r²SCAN relaxations of one site, in our DFT code, 2 runs (107 to 108 atoms): 49 to 82 s each on 8 vCPUs (AMD EPYC, AMD EPYC 9755)."]}